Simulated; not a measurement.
{"formula": "LiNbO3", "space_group": "R3m", "property": "relaxed structure and formation energy", "method": {"name": "r²SCAN", "program": "dft", "known_error": "On oxides and halides in our tests, it missed measured formation enthalpies by 0.07 eV per atom and volumes by 1% on average. Its competing phases and elements may have used any of our builds. Put on one zero, their energies agreed within 0.13 meV per atom in nine of ten, but about one magnetic run in fifty ended in another state."}, "notes": ["A learned potential took the relaxation's first steps, and DFT finished it. No distortion of lower symmetry was looked for, except any that an order of spins or orbitals brings, so the crystal may be unstable against one.", "The hull is built from a list of measured and predicted phases of these elements, in the same method. Most of those were relaxed by a learned potential and then loosely by DFT, which in a few left the potential's cell as it was.", "In our tests the cohesive energies of 22 transition metals missed by 0.4 eV per atom on average, and a compound carries its elements' errors in proportion.", "The formation energy is relative to bcc Li, bcc Nb and O₂ molecules.", "In a wide-gap oxide of Ti, V, Nb, Ta, Mo or W, the gap in r²SCAN is typically 0 to 15% below the measured edge of absorption, by our tests."], "values": {"formation_energy_eV_per_atom": -2.694, "energy_above_hull_meV_per_atom": 102, "cohesive_energy_eV_per_atom": 6.0, "band_gap_eV": 3.25, "gap_is_direct": false, "least_direct_gap_eV": 4.22, "density_g_per_cm3": 3.95, "volume_Å3_per_atom": 12.42, "magnetic_order": "none", "dimensions_of_bonding": 3, "is_polar": true, "nearest_neighbours_Å": {"Nb–O": 1.86, "Li–O": 2.01}, "neighbours": {"Li": "3 O at 2.01 Å [LiO₃, with angles of 83°]", "Nb": "6 O (3 at 1.86 and 3 at 2.14 Å) [NbO₆ octahedron, uneven bonds, angles 77 to 100°]", "O": "2 Nb at 1.86 and 2.14 Å and 1 Li at 2.01 Å"}, "shortest_distances_of_other_pairs_Å": {"Li–Nb": 2.79, "Li–Li": 3.96, "Nb–Nb": 3.96}, "lowest_mixture_of_other_formulas": [{"formula": "LiNb3O8", "space_group": "P2_1/c", "share_of_atoms": 0.6, "formation_energy_eV_per_atom": -2.864, "structure_is_from": "the Materials Project"}, {"formula": "Li3NbO4", "space_group": "I-43m", "share_of_atoms": 0.4, "formation_energy_eV_per_atom": -2.628, "structure_is_from": "the Materials Project"}], "energy_above_that_mixture_meV_per_atom": 75}, "measured": ["Measured on LiNbO3 (R3c): band gap 4.0 eV (approximate).", "Measured on LiNbO3 (R3c): band gap 3.88 eV (UV absorption edge).", "Measured on LiNbO3 (trigonal 3m, R3c): density 4.64 g/cm³ (single crystal).", "Measured on LiNbO3 (R3c): density 4.63 g/cm³ (single crystal).", "Measured on LiNbO3 (R3c): density 4.64 g/cm³ (298 K).", "Measured on LiNbO3 (rhombohedral, R3c): formation enthalpy -2.782 eV/atom (powder, 298 K, oxide melt solution calorimetry with thermochemical cycle).", "Measured on LiNbO3 (rhombohedral, R3c): formation enthalpy -1342 kJ/mol (powder, 298 K, oxide melt solution calorimetry with thermochemical cycle).", "Measured on LiNbO3 (R3c): formation enthalpy -1338 kJ/mol.", "Measured on LiNbO3 (R3c): optical gap 3.78 eV.", "Measured on LiNbO3 (R3c): smallest direct gap 4.0 eV (single crystal, 298 K, direct transition).", "Measured on LiNbO3 (R3c): smallest direct gap 3.9 eV (single crystal, 298 K, direct transition).", "Measured on LiNbO3 (R3c): smallest direct gap 4.12 eV (optical absorption).", "Measured on LiNbO3 (R3c): volume 10.55 Å³/atom (diffraction).", "Measured on LiNbO3 (R3c): volume 10.62 Å³/atom (293 K, diffraction).", "Measured on LiNbO3 (R3c): volume 10.61 Å³/atom (293 K, diffraction)."], "structure": {"cell": {"a": 5.523, "c": 7.054}, "sites": [["Li", "3a", 0, 0, 0], ["Nb", "3a", 0, 0, 0.3956], ["O", "9b", 0.1604, 0.8396, 0.184]], "relaxed_in": "r²SCAN", "before_relaxation": {"source": "a calculated one from the Alexandria database", "space_group": "R3m", "cell": {"a": 5.602, "c": 7.187}, "sites": [["Li", "3a", 0, 0, 0], ["Nb", "3a", 0, 0, 0.3942], ["O", "9b", 0.1606, 0.8394, 0.182]]}}, "notes_on_the_results": {"notes": ["Through its 3 O, Li shares a face with 1 Nb, and corners with 3 Nb. Through its 6 O, Nb shares a face with 1 Li, and corners with 3 Li and 6 Nb (Nb–O–Nb 163°).", "The crystal lies 102 meV per atom above another structure of this formula, a measured one (COD 2101175) in space group R3c. That structure has a formation energy of −2.797 eV per atom and 10.6 Å³ per atom, and is listed with 10 atoms in its primitive cell. On its own mesh of k-points, that structure's gap is 4.0 eV in r²SCAN.", "No moments survive from a start with parallel spins.", "The band gap is indirect, from the zone-boundary point k = (0, 0, 1.5) to a point near k = (0.14, 0, 0.14). The least direct gap lies at a point near k = (0.14, 0, 0.14). Here k is in the reciprocal axes of the conventional cell."]}, "run_times": {"relaxation_and_ground_state": ["The learned potential PET-MAD, first guess at the structure, which DFT may not use (5 atoms): 17 s on 4 vCPUs (AMD EPYC).", "r²SCAN single point, 2 runs (5 atoms): 7 s (128 k-points, spin-polarised) and 9 s (686 k-points) on 4 vCPUs (Intel Xeon).", "r²SCAN relaxation (5 atoms, 128 k-points, 5 steps): 7 s on 4 vCPUs (Intel Xeon).", "r²SCAN single point with band energies, 2 runs (5 atoms, 128 k-points): 7 s (bands at 99 k-points) and 7 s (bands at 16 k-points) on 4 vCPUs (Intel Xeon).", "Together these used 3.6 vCPU-minutes."]}}